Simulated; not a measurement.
{"formula": "Cs2PbO3", "space_group": "Cmcm", "property": "band gap", "method": {"name": "HSE06, without phonons or spin–orbit coupling, but for the values that name the coupling", "program": "dft", "known_error": "In our tests on 150 semiconductors to which it gave 1 to 4 eV, HSE06 missed the measured gap by 0.3 eV on average, and was up to about 1 eV too narrow in ionic ones."}, "notes": ["HSE06's band edges were sought on its k-mesh, at points where the ground state's bands lie at or near their edges, and where its own levels pointed to a narrower gap. So a place that symmetry doesn't fix is usually taken from those bands, and is only rough.", "The change that spin–orbit coupling makes to the gap is from HSE06 made self-consistent with it.", "Coordinates of k are in the reciprocal axes of the conventional cell."], "values": {"band_gap_eV": 2.88, "gap_type": "indirect, but nearly direct", "valence_top_at": "near k = (0.67, 0, 0)", "conduction_bottom_at": "Γ", "least_direct_gap_eV": 2.89, "least_direct_gap_at": "Γ", "band_gap_with_spin_orbit_eV": 2.88, "least_direct_gap_with_spin_orbit_eV": 2.9}, "structure": {"cell": {"a": 11.381, "b": 7.843, "c": 6.087}, "sites": [["Cs", "8g", 0.1627, 0.1459, 0.25], ["Pb", "4c", 0, 0.5889, 0.25], ["O", "4c", 0, 0.849, 0.25], ["O", "8e", 0.3757, 0, 0]], "relaxed_in": "r²SCAN", "starting_structure": "a calculated one from the Materials Project"}, "ground_state": {"method": "r²SCAN", "program": "dft", "energy_above_hull_meV_per_atom": 0, "band_gap_eV": 2.05, "band_gap_with_spin_orbit_eV": 2.06, "magnetic_order": "none"}, "run_times": {"this_property": ["HSE06 single point with band energies, 2 runs (12 atoms): 15 s (3×3×3 k-mesh, bands at 1 k-point) and 22 s (36 k-points, bands at 5 k-points) on 16 vCPUs (AMD EPYC).", "HSE06+SOC single point with band energies (12 atoms, 3×3×3 k-mesh, bands at 1 k-point): 1.9 min on 16 vCPUs (AMD EPYC).", "Together these used 41 vCPU-minutes."]}}